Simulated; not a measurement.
{"formula": "Sr3Pd3Al", "space_group": "C2/m", "property": "electric field gradients and quadrupole couplings", "method": {"name": "r²SCAN", "program": "our DFT code", "known_error": "In our tests on 74 crystals, 83 quadrupole couplings of various elements lay typically 10% from the measured ones, and within 25% four times in five, though small ones can be far off."}, "notes": ["The gradients are for atoms at rest. Vzz is the tensor's principal value of largest size. A coupling is the size of eQVzz/h, for the isotope's tabulated quadrupole moment Q (Stone, IAEA, INDC(NDS)-0833, 2021). A site's number counts its element's sites in the structure's order."], "caution": "Some of these results are doubtful; see the notes after them.", "values": {"sites": {"Sr1": {"Vzz_1e21_V_per_m2": 5.78, "asymmetry": 0.5, "isotope": "87Sr", "quadrupole_coupling_size_MHz": 42.6, "highest_NQR_line_MHz": 6.96}, "Sr2": {"Vzz_1e21_V_per_m2": -2.36, "asymmetry": 0.62, "isotope": "87Sr", "quadrupole_coupling_size_MHz": 17.4, "highest_NQR_line_MHz": 2.8}, "Sr3": {"Vzz_1e21_V_per_m2": 3.33, "asymmetry": 0.11, "isotope": "87Sr", "quadrupole_coupling_size_MHz": 24.6, "highest_NQR_line_MHz": 4.09}, "Pd1": {"Vzz_1e21_V_per_m2": 5.31, "asymmetry": 0.56, "isotope": "105Pd", "quadrupole_coupling_size_MHz": 84.8, "highest_NQR_line_MHz": 24.1}, "Pd2": {"Vzz_1e21_V_per_m2": 7.48, "asymmetry": 0.45, "isotope": "105Pd", "quadrupole_coupling_size_MHz": 119, "highest_NQR_line_MHz": 34.5}, "Pd3": {"Vzz_1e21_V_per_m2": 7.51, "asymmetry": 0.65, "isotope": "105Pd", "quadrupole_coupling_size_MHz": 120, "highest_NQR_line_MHz": 33.6}, "Al": {"Vzz_1e21_V_per_m2": 0.46, "asymmetry": 0.98, "isotope": "27Al", "quadrupole_coupling_size_MHz": 1.63, "highest_NQR_line_MHz": 0.432}}}, "structure": {"cell": {"a": 11.706, "b": 4.388, "c": 15.114, "beta": 111.63}, "sites": [["Sr", "4i", 0.0166, 0, 0.3785], ["Sr", "4i", 0.1004, 0, 0.9237], ["Sr", "4i", 0.2417, 0, 0.23], ["Pd", "4i", 0.36, 0, 0.4594], ["Pd", "4i", 0.3926, 0, 0.9206], ["Pd", "4i", 0.4315, 0, 0.7497], ["Al", "4i", 0.2601, 0, 0.5842]], "relaxed_in": "r²SCAN", "starting_structure": "a calculated one from the Alexandria database"}, "ground_state": {"method": "r²SCAN", "program": "our DFT code", "energy_above_hull_meV_per_atom": 28, "magnetic_order": "none"}, "notes_on_the_results": {"notes": ["At Al, a coarser mesh of k-points changes the gradient by 6%.", "By Löwdin's projections, Al's p orbital along the axis of Vzz holds 0.69 electrons, and the two across it 0.70 each on average. These counts move charge from anions to cations, so they compare only between sites with like neighbours, and to about 0.03 electron. In our tests an imbalance of under 0.2 electron followed the gradient poorly.", "The gradient at Pd1, Pd2 and Pd3 is what is left of large parts that cancel. In our repeats of gradients over 0.3 × 10²¹ V/m² that passed our other checks, our DFT code's and VASP's sizes differed by over a quarter at 3 of 36 sites of Pd and 12 of 55 of Pt.", "At Sr1, Sr2, Sr3, Pd1, Pd2 and Pd3, a coarser mesh of k-points may change the gradient by up to a quarter, or by 0.04 × 10²¹ V/m² where it is small.", "Where the asymmetry is near 1, Vzz's sign and axis say little."]}, "run_times": {"this_property": ["Our DFT code, r²SCAN single point with electric field gradients, 2 runs (14 atoms): 19 s (288 k-points) and 38 s (675 k-points) on 16 vCPUs (AMD EPYC).", "Our DFT code, r²SCAN single point (14 atoms, 288 k-points): 26 s on 16 vCPUs (AMD EPYC).", "Together these used 22 vCPU-minutes."]}}